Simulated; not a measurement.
{"formula": "CsTlSiSe3", "space_group": "P-1", "property": "Bader charges", "method": {"name": "r²SCAN+rVV10, with Bader's analysis of the density", "program": "our DFT code", "known_error": "In our tests on over 100 crystals, our DFT code's and VASP's mean charges of an element differed by 0.01 e in the median, and by about 0.3 e at most, in perchlorates, where our DFT code's match a calculation with all the electrons."}, "notes": ["A Bader charge is not an oxidation state: in a salt it's usually smaller, and in an alloy it also counts how the atoms share the space.", "Our own script averages the atoms' charges, and gives any maximum of the density on a bond between two like atoms of a non-metal or metalloid to those atoms.", "The values leave out spin–orbit coupling.", "The remaining notes are on the crystal's structure and ground state.", "The gap in r²SCAN+rVV10 is typically 20 to 30% too narrow, by our tests."], "structure": {"cell": {"a": 7.126, "b": 7.424, "c": 8.843, "alpha": 75.1, "beta": 66.57, "gamma": 66.15}, "sites": [["Cs", "2i", 0.2273, 0.421, 0.1723], ["Tl", "2i", 0.3992, 0.8173, 0.387], ["Si", "2i", 0.1192, 0.9526, 0.8138], ["Se", "2i", 0.1487, 0.1788, 0.5924], ["Se", "2i", 0.2414, 0.9882, 0.0105], ["Se", "2i", 0.2806, 0.6423, 0.7465]], "relaxed_in": "r²SCAN+rVV10", "starting_structure": "a calculated one from the Open Quantum Materials Database"}, "values": {"mean_charges_e": {"Cs": 0.81, "Tl": 0.54, "Si": 2.21, "Se": -1.19}, "mean_basin_volumes_Å3": {"Cs": 37.9, "Tl": 33.7, "Si": 8.6, "Se": 38.3}}, "ground_state": {"method": "r²SCAN+rVV10", "program": "our DFT code", "energy_above_hull_meV_per_atom": 0, "magnetic_order": "none"}, "run_times": {"this_property": ["Our DFT code, r²SCAN+rVV10 single point with Bader charges (12 atoms, 120 k-points): 26 s on 16 vCPUs (Intel Xeon)."]}}